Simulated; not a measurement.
{"material": "amorphous As₁₉Sb₁₂Si₉Se₄₁.₄Te₁₈.₆", "family": "chalcogenide glasses", "design": {"Ge": 0, "As": 19, "Sb": 12, "Si": 9, "Ga": 0, "chalcogens": {"Se": 69, "Te": 31}}, "nominal_atomic_percent": {"As": 19, "Sb": 12, "Si": 9, "Se": 41.4, "Te": 18.6}, "method": "A learned potential (a NEP fitted to r²SCAN-D3) cooled 16 melts of about 400 atoms from 1400 K at 0.5 K/ps in LAMMPS. The melts were cooled under 0.1 GPa, which was then released. The densities and neighbours are the potential's, at 300 K, over the 16 that stayed amorphous. The mean coordination counts an atom's neighbours, which lie within 1.18 times the sum of the covalent radii. The neighbours are counted in the same way. The rest are means over small cells, which the potential quenched faster. r²SCAN-D3 in the DFT code relaxed the atoms without spin, in a cell whose volume the potential had set, and HSE06 was run on the result. A gap lies between a cell's highest filled and lowest empty levels at Γ. The gap without tail states leaves about four orbitals per hundred atoms out of each band. The formation energy is from the elements' crystals, with no correction. The quench is many orders of magnitude faster than any real melt's, and the glass has no hydrogen or pores, so a deposited film may be denser or lighter. This composition may crystallise or unmix when it is really melted. In tests r²SCAN-D3 lowered the potential's resting cells by 20 to 75 meV/atom, so the potential's structures are approximate. No glass with Sb and without Ge was compared with measurements. In such selenides this potential has given Sb four Se at 2.72 Å, where measured Ge–Ga–Sb–Se glasses have three at 2.58 Å, so this network may be its artefact.", "check_against_measurements": {"summary": "This method's density was compared with 44 bulk chalcogenide glasses. It was 5% low on average and 12% low at worst, and a change between any two was off by 4.4% (root mean square). Between like glasses of one series it did no better than keeping the volume of an atom constant. The error follows the composition, for a reason that is unchecked. Ge–As–Se glasses with at most 25% Ge and at least 60% Se were 6 to 10% too light and GeS₂ 12%, while selenides with 33 to 40% Ge were within 2%, glasses with Ga within about 3%, and tellurides 0 to 5% too light. The number density is the same quantity over the known mean mass, so it has the same errors. No deposited film was compared, and nor was any gap, formation energy or coordination number.", "properties": {"density": {"bar": "met", "least_change_taken_as_resolved": "13%"}, "number density": {"bar": "met", "least_change_taken_as_resolved": "13%"}}}, "density_g_per_cm3": {"mean": 4.514, "standard_error": 0.011}, "atoms_per_nm3": {"mean": 30.961, "standard_error": 0.075}, "mean_coordination": {"mean": 2.557, "standard_error": 0.004}, "formation_energy_ev_per_atom": {"mean": -0.116, "standard_error": 0.002}, "r2scan_gap_ev": {"mean": 0.757, "standard_error": 0.107}, "r2scan_gap_without_tail_states_ev": {"mean": 1.49, "standard_error": 0.034}, "hse06_gap_ev": {"mean": 1.118, "standard_error": 0.137}, "hse06_gap_without_tail_states_ev": {"mean": 1.915, "standard_error": 0.042}, "each_glass_density_g_per_cm3": [4.536, 4.493, 4.537, 4.588, 4.509, 4.517, 4.494, 4.503, 4.461, 4.585, 4.522, 4.42, 4.57, 4.511, 4.514, 4.463], "neighbours": {"As": {"As": {"number": 0.857, "distance_angstrom": 2.519}, "Sb": {"number": 0.07, "distance_angstrom": 2.741}, "Si": {"number": 0.016, "distance_angstrom": 2.406}, "Se": {"number": 1.193, "distance_angstrom": 2.436}, "Te": {"number": 0.878, "distance_angstrom": 2.666}}, "Sb": {"As": {"number": 0.111, "distance_angstrom": 2.741}, "Sb": {"number": 0.003, "distance_angstrom": 2.896}, "Si": {"number": 0.003, "distance_angstrom": 2.809}, "Se": {"number": 2.143, "distance_angstrom": 2.655}, "Te": {"number": 0.984, "distance_angstrom": 2.919}}, "Si": {"As": {"number": 0.035, "distance_angstrom": 2.406}, "Sb": {"number": 0.003, "distance_angstrom": 2.809}, "Si": {"number": 0.007, "distance_angstrom": 2.322}, "Se": {"number": 3.771, "distance_angstrom": 2.293}, "Te": {"number": 0.186, "distance_angstrom": 2.541}}, "Se": {"As": {"number": 0.548, "distance_angstrom": 2.436}, "Sb": {"number": 0.621, "distance_angstrom": 2.655}, "Si": {"number": 0.82, "distance_angstrom": 2.293}, "Se": {"number": 0.002, "distance_angstrom": 2.362}, "Te": {"number": 0.032, "distance_angstrom": 2.604}}, "Te": {"As": {"number": 0.897, "distance_angstrom": 2.666}, "Sb": {"number": 0.635, "distance_angstrom": 2.919}, "Si": {"number": 0.09, "distance_angstrom": 2.541}, "Se": {"number": 0.071, "distance_angstrom": 2.604}, "Te": {"number": 0.442, "distance_angstrom": 2.823}}}, "small_cells": {"asked": 6, "relaxed": 6, "with_hse06": 6, "whose_relaxation_ended_early": 0, "with_crystalline_order": 0}, "run_times": ["a learned potential's quench at 0.5 K/ps in LAMMPS, 4 melts to a run, 4 runs (399 to 401 atoms): 4,004 to 7,895 s each on 4 vCPUs (AMD EPYC, Intel Xeon).", "a learned potential's quench of 6 small cells in LAMMPS (79 atoms): 246 s on 4 vCPUs (AMD EPYC).", "r²SCAN-D3 relaxation, 6 runs (78 to 82 atoms): 124 to 296 s each on 16 vCPUs (AMD EPYC).", "r²SCAN-D3 single point, 6 runs (78 to 82 atoms): 8 to 16 s each on 16 vCPUs (AMD EPYC).", "HSE06 single point, 6 runs (78 to 82 atoms): 30 to 124 s each on 16 vCPUs (AMD EPYC, Intel Xeon)."]}